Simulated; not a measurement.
{"formula": "Ba2As6O11", "space_group": "P1", "property": "orbital make-up of the electronic states", "method": {"name": "r²SCAN, with Löwdin's projections of the states", "program": "our DFT code", "known_error": "In our tests on 61 crystals, our DFT code and VASP agreed within 0.05 eV on a centre and 1 point on a share nine times in ten, but another choice of orbitals often changes a share by 10 to 60% of itself, and typically moves a centre by 0.1 eV, or by 0.3 for an early metal's d and 0.7 for a metal's p."}, "notes": ["Our DFT code projects the states on free atoms' orbitals, made orthogonal by Löwdin's method, and our own script averages over energy, so counts and shares are approximate.", "A shell's centre is the mean energy of the middle 80% of its filled states, over all its element's atoms, and its marks are the means around their 10% and 90% points. Its count includes its share of the bonds, so a formally empty shell has one too.", "What a shell has below the lowest energy that is counted, as in the 2s bands of N, O and F, is left out, so its count can be short.", "Energies are from the valence-band top, and states are counted down to −12 eV, or −17 for Ba 5p and As 4s. A shell may have gaps between its marks, so its centre is a mean and needn't be a level. Weight in a distant band can pull a mark far out, and the centre too.", "The shares of the highest filled and the lowest empty state are means over any states that are degenerate with them. Those within 0.3 eV can differ, since a flatter band nearby can outweigh that state.", "The rest of the states lies in shells that aren't named, such as most elements' outer s, or in no orbital, as between the atoms. Most metals' empty p shells aren't projected on, so their neighbours' counts and shares take in part of that weight.", "The empty d shell of Ba is projected on for the shares, and not for the counts.", "The d shell of Ba is wide enough to take in part of the neighbours' states, so its weight in the filled states can be too high.", "These states are calculated without spin–orbit coupling, which would split Ba 5p.", "The remaining notes are on the crystal's structure and ground state.", "The gap in r²SCAN is typically 20 to 30% too narrow, by our tests."], "values": {"filled_shells": {"Ba 5p": {"electrons_per_atom": 5.9, "centre_eV": -10.9, "lower_mark_eV": -11.2, "upper_mark_eV": -9.8}, "As 4s": {"electrons_per_atom": 1.3, "centre_eV": -7.07, "lower_mark_eV": -11.0, "upper_mark_eV": -0.6}, "As 4p": {"electrons_per_atom": 1.8, "centre_eV": -3.92, "lower_mark_eV": -6.8, "upper_mark_eV": -0.8}, "O 2p": {"electrons_per_atom": 5.0, "centre_eV": -3.13, "lower_mark_eV": -7.3, "upper_mark_eV": -0.9}}, "shares_within_0.3_eV_of_the_valence_band_top_percent": {"O 2p": 61, "As 4p": 19, "As 4s": 16, "Ba 5d": 2, "the rest": 3}, "shares_within_0.3_eV_of_the_conduction_band_bottom_percent": {"As 4p": 57, "O 2p": 20, "Ba 5d": 3, "As 4s": 2, "the rest": 16}, "shares_of_the_highest_filled_state_percent": {"O 2p": 60, "As 4p": 19, "As 4s": 17, "Ba 5d": 2, "the rest": 3}, "shares_of_the_lowest_empty_state_percent": {"As 4p": 58, "O 2p": 19, "As 4s": 3, "Ba 5d": 2, "the rest": 17}}, "structure": {"cell": {"a": 5.278, "b": 7.129, "c": 9.105, "alpha": 71.04, "beta": 86.42, "gamma": 82.83}, "sites": [["Ba", "1a", 0, 0, 0], ["Ba", "1a", 0.4692, 0.6168, 0.8624], ["As", "1a", 0.0404, 0.897, 0.5439], ["As", "1a", 0.4887, 0.7026, 0.3467], ["As", "1a", 0.499, 0.1804, 0.2658], ["As", "1a", 0.507, 0.166, 0.7059], ["As", "1a", 0.969, 0.4379, 0.1805], ["As", "1a", 0.9818, 0.4286, 0.6164], ["O", "1a", 0.1142, 0.9579, 0.7], ["O", "1a", 0.2365, 0.71, 0.2395], ["O", "1a", 0.2379, 0.2655, 0.1332], ["O", "1a", 0.2361, 0.3325, 0.7545], ["O", "1a", 0.3532, 0.7672, 0.5164], ["O", "1a", 0.5249, 0.9853, 0.881], ["O", "1a", 0.597, 0.9484, 0.2354], ["O", "1a", 0.7231, 0.3052, 0.1222], ["O", "1a", 0.7378, 0.3207, 0.753], ["O", "1a", 0.9052, 0.6612, 0.6535], ["O", "1a", 0.964, 0.62, 0.0066]], "relaxed_in": "r²SCAN", "starting_structure": "a calculated one from the Alexandria database"}, "ground_state": {"method": "r²SCAN", "program": "our DFT code", "energy_above_hull_meV_per_atom": 0, "magnetic_order": "none"}, "notes_on_the_results": {"notes": ["The highest energy at which Ba 5p holds most of the states is −10.48 eV, with no empty range between that and the next filled states."]}, "run_times": {"this_property": ["Our DFT code, r²SCAN single point with density of states, 2 runs (19 atoms, 60 k-points, 693-point k-mesh for the density of states): 2.0 to 2.1 min each on 16 vCPUs (AMD EPYC).", "Of these, the runs added for the analysis of the shells (methods run: r²SCAN) used 34 vCPU-minutes.", "Of these, the runs added for the analysis of the band edges (methods run: r²SCAN) used 33 vCPU-minutes.", "A calculation may also rest on runs that weren't added for it."]}}